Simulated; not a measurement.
{"formula": "Ca2Rh4AuSb3", "space_group": "P-4m2", "property": "plasma frequency and Fermi velocity", "method": {"name": "r²SCAN", "program": "The DFT code and BoltzTraP2 26.3.1", "known_error": "In our tests on 28 metals, its plasma frequencies missed the measured ones by 13% in the median and were mostly too high, most of all in the magnets Fe and FeSn, at 1.7 and 2.6 times the measured."}, "notes": ["BoltzTraP2 interpolated the bands from 105 irreducible k-points. The sums over the Fermi surface are at 300 K, without spin–orbit coupling. The plasma frequency is Drude's, unscreened. All electrons are taken to have one mean free path λ, which isn't calculated. Correlations that make electrons heavier are left out."], "values": {"plasma_frequency_eV": 3.63, "rms_fermi_velocity_1e5_m_per_s": 4.28, "resistivity_times_mean_free_path_1e-16_ohm_m2": 17.0, "lowest_plasma_frequency_eV": 3.19, "highest_plasma_frequency_eV": 3.84, "resistivity_times_mean_free_path_along_best_axis_1e-16_ohm_m2": 15.2, "resistivity_times_mean_free_path_along_worst_axis_1e-16_ohm_m2": 22.3}, "structure": {"cell": {"a": 4.327, "c": 11.038}, "sites": [["Ca", "2g", 0, 0.5, 0.2621], ["Rh", "1a", 0, 0, 0], ["Rh", "1b", 0.5, 0.5, 0], ["Rh", "2g", 0, 0.5, 0.6399], ["Au", "1c", 0.5, 0.5, 0.5], ["Sb", "1d", 0, 0, 0.5], ["Sb", "2g", 0, 0.5, 0.8674]], "relaxed_in": "r²SCAN", "starting_structure": "a calculated one from the Alexandria database"}, "ground_state": {"method": "r²SCAN", "program": "dft", "energy_above_hull_meV_per_atom": 76, "magnetic_order": "none"}, "notes_on_the_results": {"notes": ["The plasma frequency is 3.84 eV in the ab plane and 3.19 along c, with a root mean square of 3.63. On their own k-mesh, these sums have 0.57 states per eV and atom at the Fermi level.", "The resistivity times λ is 15.2 × 10⁻¹⁶ Ω m² in the ab plane and 22.3 along c, with a harmonic mean of 17.0."]}, "run_times": {"this_property": ["r²SCAN single point with band energies (10 atoms, 256 k-points, bands at 50 k-points): 32 s on 4 vCPUs (AMD EPYC).", "r²SCAN single point with band energies, 2 runs (10 atoms, 256 k-points): 17 s (bands at 105 k-points) and 1.8 min (bands at 320 k-points) on 16 vCPUs.", "BoltzTraP2, band interpolation and Boltzmann transport, 2 runs (10 atoms, 8 bands): 3 s (50 irreducible k-points) and 3 s (105 irreducible k-points) on 4 vCPUs (AMD EPYC).", "Together these used 35 vCPU-minutes."]}}